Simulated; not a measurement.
{"formula": "CaAlSiH", "space_group": "P3m1", "property": "dielectric response", "method": {"name": "r²SCAN perturbation theory, at 0 K", "program": "dft", "known_error": "In our tests against measurements, in r²SCAN, electronic permittivities of main-group and closed-shell compounds were typically 4% too high (65 crystals), and static ones from 20 to 40 were 16% off (20, mostly measured at room temperature)."}, "notes": ["In our tests on crystals that have gaps under 1.5 eV and no Pb or Bi, the electronic permittivity was up to 40% off.", "The indices and the reflectance, at normal incidence, hold well below the gap and above the vibrations, and the polarisability is by Clausius and Mossotti's relation. A single permittivity is a mean over directions, and the single index and the reflectance follow from the mean electronic permittivity. The principal indices are listed lowest first, and the birefringence is their spread.", "Tensors have x along a and y in the plane of a and b, and a Born tensor is that of the atom at its site's listed position, with a row for each direction of the field.", "The listed frequencies are harmonic, at Γ and transverse, with each degenerate set given once. Stability away from Γ wasn't calculated.", "The static permittivity is for a cell that keeps its shape, so it leaves out any part from a piezoelectric strain."], "caution": "Some of these results are doubtful; see the notes after them.", "structure": {"cell": {"a": 4.126, "c": 4.732}, "sites": [["Ca", "1a", 0, 0, 0], ["Al", "1b", "1/3", "2/3", 0.4578], ["Si", "1c", "2/3", "1/3", 0.5671], ["H", "1b", "1/3", "2/3", 0.0916]], "relaxed_in": "r²SCAN", "starting_structure": "a calculated one from the Materials Project"}, "values": {"static_permittivity": 20.8, "electronic_permittivity": 12.1, "ionic_permittivity": 8.69, "refractive_index": 3.48, "principal_refractive_indices": [3.288, 3.571, 3.571], "birefringence": 0.283, "reflectance_below_the_gap": 0.306, "electronic_polarisability_Å3_per_formula_unit": 13.1, "static_permittivity_tensor": [[20.7, 0, 0], [0, 20.7, 0], [0, 0, 21.0]], "electronic_permittivity_tensor": [[12.8, 0, 0], [0, 12.8, 0], [0, 0, 10.8]], "born_charges_e": [{"site": "Ca", "mean": 2.39, "tensor": [[2.26, 0, 0], [0, 2.26, 0], [0, 0, 2.65]]}, {"site": "Al", "mean": 1.81, "tensor": [[2.07, 0, 0], [0, 2.07, 0], [0, 0, 1.28]]}, {"site": "Si", "mean": -2.72, "tensor": [[-2.95, 0, 0], [0, -2.95, 0], [0, 0, -2.26]]}, {"site": "H", "mean": -1.48, "tensor": [[-1.38, 0, 0], [0, -1.38, 0], [0, 0, -1.67]]}], "infrared_active_frequencies_cm-1": [171, 180, 264, 444, 760, 1308], "permittivity_that_each_adds": [2.6, 2.98, 0.04, 1.2, 1.48, 0.38], "other_optical_frequencies_cm-1": [], "highest_polar_longitudinal_frequency_cm-1": 1376}, "ground_state": {"method": "r²SCAN", "program": "dft", "energy_above_hull_meV_per_atom": 5, "magnetic_order": "none"}, "notes_on_the_results": {"notes": ["The k-mesh may be coarse for the vibrations. It wasn't refined further, since a small error in their forces would change the static permittivity by under 4%.", "The least direct gap is only 1.45 eV in r²SCAN, whose gaps are usually too narrow, so the electronic permittivity and the figures that grow with it may be too large. In our tests r²SCAN's ε∞ was 7% above measurement in GaAs, but 29% in Cu₂O, whose band edge has d states.", "Of the 8.69 that the ions add to the mean permittivity, 2.98 comes from the vibration at 180 cm⁻¹ (kinetic energy 49% Ca and 49% Si), 2.60 from that at 171 cm⁻¹ (58% Ca, 23% Si and 19% Al) and 1.48 from that at 760 cm⁻¹ (99% H). The polar vibrations' mean frequency, weighted by what each adds and taken over inverse squares, is 214 cm⁻¹.", "The lowest optical vibration's kinetic energy is 58% Ca, 23% Si and 19% Al, and the highest one's 98% H.", "The remaining notes are on the crystal's structure and ground state.", "At its size, the gap in r²SCAN is typically 20 to 40% too narrow, by our tests, and can be under half the real one."]}, "run_times": {"this_property": ["r²SCAN DFPT Γ-point phonons, permittivity and Born charges with their ground state (4 atoms, 448 k-points, 1,584-point k-mesh for the density and further k-points of its own for the field's response): 21 s on 16 vCPUs (AMD EPYC)."]}}